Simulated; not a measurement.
{"formula": "Pr4Mg5Ge6", "space_group": "Cmc2_1", "property": "orbital make-up of the electronic states", "method": {"name": "r²SCAN, with Löwdin's projections of the states", "program": "our DFT code", "known_error": "In our tests on 61 crystals, our DFT code and VASP agreed within 0.05 eV on a centre and 1 point on a share nine times in ten, but another choice of orbitals often changes a share by 10 to 60% of itself, and typically moves a centre by 0.1 eV, or by 0.3 for an early metal's d and 0.7 for a metal's p."}, "notes": ["Our DFT code projects the states on free atoms' orbitals, made orthogonal by Löwdin's method, and our own script averages over energy, so counts and shares are approximate.", "A shell's centre is the mean energy of the middle 80% of its filled states, over all its element's atoms, and its marks are the means around their 10% and 90% points. Its count includes its share of the bonds, so a formally empty shell has one too.", "Energies are from the Fermi level, and states are counted down to −17 eV. A shell may have gaps between its marks, so its centre is a mean and needn't be a level. Weight in a distant band can pull a mark far out, and the centre too.", "Densities of states are of both spins, and are converged to about 5%, except beside narrow peaks and in dips. Those at the Fermi level are averaged over about 0.1 eV, so beside a steep edge they take in its tail.", "The rest of the states lies in shells that aren't named, such as most elements' outer s, or in no orbital, as between the atoms. Most metals' empty p shells aren't projected on, so their neighbours' counts and shares take in part of that weight.", "The d shell of Pr is wide enough to take in part of the neighbours' states, so its weight in the filled states and at the Fermi level can be too high.", "The remaining notes are on the crystal's structure and ground state.", "Pr is calculated as trivalent, with its 4f electrons held in the core, so their moment and levels are left out. Its PAW file is pslibrary's, regenerated with an added f projector that was set by agreement with VASP."], "caution": "The crystal's structure or ground state is in some doubt; see the notes after the results.", "structure": {"cell": {"a": 4.468, "b": 20, "c": 16.076}, "sites": [["Pr", "4a", 0, 0.011, 0], ["Pr", "4a", 0, 0.0322, 0.2619], ["Pr", "4a", 0, 0.1661, 0.8007], ["Pr", "4a", 0, 0.1762, 0.4403], ["Mg", "4a", 0, 0.154, 0.1208], ["Mg", "4a", 0, 0.3014, 0.1181], ["Mg", "4a", 0, 0.3408, 0.7627], ["Mg", "4a", 0, 0.3508, 0.4786], ["Mg", "4a", 0, 0.4408, 0.1674], ["Ge", "4a", 0, 0.1147, 0.6177], ["Ge", "4a", 0, 0.2244, 0.9783], ["Ge", "4a", 0, 0.2301, 0.2619], ["Ge", "4a", 0, 0.429, 0.6241], ["Ge", "4a", 0, 0.4335, 0.8968], ["Ge", "4a", 0, 0.4445, 0.3489]], "relaxed_in": "r²SCAN", "starting_structure": "a calculated one from the Materials Project"}, "values": {"filled_shells": {"Pr 5d": {"electrons_per_atom": 2.2, "centre_eV": -2.31, "lower_mark_eV": -6.9, "upper_mark_eV": -0.8}, "Ge 4s": {"electrons_per_atom": 1.5, "centre_eV": -8.45, "lower_mark_eV": -9.5, "upper_mark_eV": -5.7}, "Ge 4p": {"electrons_per_atom": 3.6, "centre_eV": -2.18, "lower_mark_eV": -4.0, "upper_mark_eV": -0.9}}, "states_at_the_fermi_level_per_eV_per_atom": 0.088, "mean_states_per_eV_per_atom_in_ranges_from_the_fermi_level": {"−1.5 to 0 eV": 0.43, "−0.3 to 0 eV": 0.098, "0 to 0.3 eV": 0.11, "0 to 1.5 eV": 0.37}, "shares_at_the_fermi_level_percent": {"Ge 4p": 46, "Pr 5d": 44, "Ge 4s": 2, "the rest": 8}, "states_at_the_fermi_level_per_eV_per_atom_of_its_element": {"Pr 5d": 0.15, "Ge 4s": 0.004, "Ge 4p": 0.1}}, "ground_state": {"method": "r²SCAN", "program": "our DFT code", "energy_above_hull_meV_per_atom": 0, "magnetic_order_without_4f_moments": "none"}, "notes_on_the_results": {"notes": ["Within 1.5 eV of the Fermi level the density of states, per eV and atom and averaged over about 0.1 eV, is highest (0.83) at the lower end of that range. Within 1.5 eV of the Fermi level it is lowest (0.077) at −0.05 eV.", "The remaining notes are on the crystal's structure and ground state.", "The ground state's bands, in r²SCAN, touch or overlap only slightly, and that functional can close a real gap."]}, "run_times": {"this_property": ["Our DFT code, r²SCAN single point with density of states (30 atoms, 192 k-points, 900-point k-mesh for the density of states): 17 min on 16 vCPUs (AMD EPYC)."]}}